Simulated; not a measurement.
{"formula": "Nb12Al3Sn", "space_group": "Pmmm", "property": "optical response and colour of a metal", "method": {"name": "r²SCAN", "program": "dft", "known_error": "In our tests on 21 metals, its reflectance near 633 nm missed the measured one by 4 percentage points in the median, but by 19 to 28 in copper, TiN and AuAl₂, and in an earlier test by 38 in VN."}, "notes": ["The spectrum is that of independent particles, without local fields or spin–orbit coupling. The free electrons' damping isn't calculated, but taken as 0.1 eV. The transitions between bands are smeared by 0.1 eV, and their lifetimes, which would smooth peaks and dips, are left out.", "A reflectance is a flat surface's at normal incidence, and the colour is that of its mirror reflection in daylight. They and ε are means over polarisations. The film is free-standing and has that mean ε, and the sunlight is AM1.5G. The sphere is far smaller than the wavelength, and a value for a range is a mean over photon energy. The dip is the lowest clear local minimum from 390 to 750 nm, and its place is only rough.", "The lowest plasmon is taken as the first energy at which ε₁ rises through zero with an ε₂ under 2, or under 5 if that zero is sharp. The strongest peak of energy loss can lie far higher. Over 8 eV ε₁ often grazes zero, so the plasmon can be many eV wide, and another zero could have counted. Its energy hasn't been tested against measurement."], "structure": {"cell": {"a": 5.208, "b": 5.239, "c": 10.401}, "sites": [["Nb", "2i", 0.2601, 0, 0], ["Nb", "2j", 0.2391, 0, 0.5], ["Nb", "2r", 0, 0.5, 0.1243], ["Nb", "2r", 0, 0.5, 0.3677], ["Nb", "4v", 0.5, 0.2443, 0.2429], ["Al", "1f", 0.5, 0.5, 0], ["Al", "2q", 0, 0, 0.2506], ["Sn", "1h", 0.5, 0.5, 0.5]], "relaxed_in": "r²SCAN", "starting_structure": "a calculated one from the Alexandria database"}, "values": {"unscreened_plasma_energy_of_free_electrons_eV": 3.1, "least_unscreened_plasma_energy_over_polarisations_eV": 3.02, "polarisation_of_plasmon_and_onset": "none, as they are those of the mean ε", "lowest_plasmon_eV": 18.98, "interband_onset_eV": null, "reflectance_percent": {"450 nm": 55, "550 nm": 58, "633 nm": 59, "650 nm": 59}, "permittivity_at_633_nm": {"ε1": -0.36, "ε2": 28}, "dip_in_reflectance": {"wavelength_nm": 480, "reflectance_percent": 53}, "interband_ε2": {"0.5 eV": 114, "0.75 eV": 60, "1 eV": 35, "1.25 eV": 36, "1.5 eV": 29, "2 eV": 27, "3 eV": 22, "5 eV": 11}, "plasmonic_quality_−ε1/ε2_at_633_nm": 0.01, "colour_CIELAB": {"L*": 81, "a*": 1, "b*": 3, "C*": 3}, "sunlight_absorbed_by_an_opaque_piece_percent": 37, "daylight_through_a_10_nm_film_percent": 18, "width_of_hyperbolic_range_eV": 0.0, "absorption_of_a_small_sphere_in_water_um2_per_um3": {"400 to 700 nm": 11, "700 to 1350 nm": 4.6}, "mean_interband_ε2_from_800_to_2500_nm": 48}, "ground_state": {"method": "r²SCAN", "program": "dft", "energy_above_hull_meV_per_atom": 28, "magnetic_order": "none"}, "notes_on_the_results": {"notes": ["The free electrons' plasma energy is 3.10 eV (3.0 along a, 3.0 along b and 3.2 along c). The mean ε₁ first rises through zero at 1.69 eV, but with an ε₂ of 26 that is too damped to count as a plasmon. The lowest zero that is sharp, or has little loss, is the plasmon at 18.98 eV.", "The mean ε₂ of the transitions between bands is already over 1 at 0.3 eV, the lowest energy that is looked at, so no onset is given. A clear window, in which it stays under 1 just above the plasmon, is looked for only where the plasmon lies under 5 eV.", "At 633 nm, by axis, ε is −1.5 + 28i along a, 1.4 + 26i along b and −1.0 + 29i along c. Depending on the polarisation, it reflects 60% along a, 57% along b and 60% along c, a contrast of 3 points.", "The absorption of a small sphere of it in water has no strong, clear peak between 0.5 and 5 eV, but rises to 50 μm² per μm³ by 5 eV. The sphere's plasmon needs ε₁ near −3.5 and a small ε₂.", "From 1.88 eV to 2.12 eV, ε₁ is negative for one polarisation and positive for another, and that is the widest of several such stretches. But to count as hyperbolic it has to be larger in size than ε₂ in both, and no such range is 0.05 eV wide. Within that stretch it comes nearest at 1.96 eV, where ε is −1.5 + 28i along a, 1.4 + 26i along b and −1.0 + 29i along c."]}, "run_times": {"this_property": ["r²SCAN single point with independent-particle optics (16 atoms, 216 k-points, 236 bands, k·p interpolation between the k-points): 4.7 min on 4 vCPUs (AMD EPYC)."]}}